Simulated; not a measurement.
{"material": "amorphous SiO₂/largely crystalline HfO₂ with an oxide layer of 75% Al and 25% Li", "family": "dipole layers between amorphous silica and largely crystalline hafnia", "design": {"dopant": "Al", "codopant": "Li", "share": 25}, "added_cations_1e14_per_cm2": {"Al": 5.44, "Li": 1.81}, "method": "Learned potentials made this structure. NEP89 quenched the two films, and PET-MAD relaxed them, and then, with every mass set to 25 u, melted the middle of the stack at 5000 K, held it at 3200 K for 4.5 ps, cooled it to 1400 K in 9 ps and then to 100 K, and relaxed it. r²SCAN at 500 eV (PAW, Γ point, dipole correction) then relaxed it for up to 12 steps, towards 0.12 eV/Å. Atoms tagged 0 stayed where the potentials put them, and those tagged 2 moved as one body. The undoped stacks' and crystalline oxides' values were calculated beforehand in the DFT code, with the same PAW files. A threshold shift is the vacuum step of a blank, which is the same stack with a layer of HfO₂, less this stack's.", "check_against_measurements": "This method missed its check: for six elements, differences between mean shifts were 0.32 V off, where 0.25 was allowed and predicting no change gives 0.44. That supports a large change's direction, and not its size. The other quantities are unchecked. Measured with Al alone, in other stacks: +40 mV for each 10¹⁴/cm² (Suarez-Segovia et al., IEEE Electron Device Letters), and +0.12 V for 0.56 nm of its oxide (Zheng et al., IEEE Transactions on Electron Devices, 2022). No measured shift was compared for Li.", "limits": "There is no silicon channel, gate metal or fixed charge, and the layer was put at the interface by hand. The potentials have no explicit long-range electrostatics. PET-MAD's energies favour large dipoles more than r²SCAN's do, so it probably exaggerates differences between layers. The slab's free faces can set its gap. The melt's height is fixed by an assumed volume for each oxide, which the added thickness mostly repeats.", "note": "This is one small glass. Its step scatters from glass to glass by 0.6 to 1.2 V, depending on the layer, so only the mean of many is a prediction. A state's shares are as the DFT code divides it among the atoms, and another division would give other shares.", "zero_of_the_shifts": "The blank only adds HfO₂ to HfO₂, which should shift nothing, yet its vacuum step lies 0.26 ± 0.05 V from that of the stack with no layer, for an unknown cause. So the zero of these shifts is unsure by about that much, and those from the blank were mostly more negative than the measured ones.", "threshold_shift_of_all_cells_V": {"mean": -0.305, "standard_error": 0.081, "cells": 128, "mean_from_the_stack_with_no_layer": -0.041}, "r2SCAN": {"vacuum_step_hafnia_less_silica_eV": -1.29, "slab_gap_eV": 4.344, "highest_filled_state_shares": {"O": 0.94, "Si": 0.01, "Hf": 0.04, "Al": 0.01, "Li": 0.0}, "lowest_empty_state_shares": {"O": 0.4, "Si": 0.0, "Hf": 0.59, "Al": 0.01, "Li": 0.0}, "threshold_shift_V": -0.336, "largest_force_left_eV_per_angstrom": 0.092, "dopants": {"Al": {"effective_coordination_number": 4.13, "oxygen_bond_angstrom": 1.795, "share_of_its_oxygens_on_Si": 0.41, "share_of_its_oxygens_on_Hf": 0.64}, "Li": {"effective_coordination_number": 3.34, "oxygen_bond_angstrom": 2.05, "share_of_its_oxygens_on_Si": 0.71, "share_of_its_oxygens_on_Hf": 0.57}}, "Si_O_Si_bridges": 40, "oxygens_on_one_Si": 16, "O_O_bonds": 0}, "structure_from_the_learned_potentials": {"cell_angstrom": [10.5, 10.5, 28.0], "elements": "O Si O O O O O O O O O O O Si Si Si O O Si Si O O O O Si Si O Si Si O Si O Si O O O O Si O Si Si O O O Si O O O O O Si O O O O O O O Si O Si O Si O O Si Si Si Si O O O O Hf O O O Hf O O O Hf O O Hf O O Hf Hf O O Hf O O O O Hf O O O O Hf Hf O Hf O Hf Hf O Hf O O O Hf O O Hf O O Hf O O O Hf Hf O Hf O O O O Hf Hf O O Hf O O O O O Hf O O O O Al O O O O Li Al Al O Li Al Al O Al O O", "tags": "100110001110111100110010000011100110110001111101011010011110000111001100121121222111221122211111122121222221211212221121221121112212211221112221111111111111111111", "positions_angstrom": [[8.853, 9.174, 13.305], [8.002, 7.991, 5.969], [7.133, 3.147, 7.34], [7.899, 6.594, 9.419], [0.841, 5.824, 10.438], [8.863, 3.274, 5.432], [6.727, 7.056, 5.582], [1.797, 2.548, 8.419], [10.392, 7.705, 14.875], [4.651, 7.185, 12.19], [2.635, 7.635, 10.406], [3.029, 1.208, 6.505], [0.807, 10.433, 14.405], [6.988, 0.238, 13.694], [0.505, 2.916, 12.096], [4.34, 4.812, 16.006], [7.755, 9.486, 5.307], [6.931, 1.698, 5.083], [4.682, 5.571, 11.525], [3.459, 8.371, 11.596], [6.109, 5.636, 7.715], [7.339, 0.576, 7.443], [0.458, 2.528, 10.536], [2.779, 5.827, 8.32], [5.842, 5.8, 6.128], [6.678, 1.872, 8.21], [9.803, 2.257, 7.887], [6.895, 0.259, 5.884], [5.058, 9.21, 9.348], [1.708, 5.867, 12.993], [0.387, 5.788, 12.03], [10.271, 7.116, 8.1], [10.006, 3.238, 6.569], [6.85, 0.134, 12.08], [4.546, 4.673, 12.829], [5.298, 10.439, 5.887], [5.911, 5.455, 10.491], [7.235, 0.491, 10.56], [10.113, 4.796, 7.015], [2.876, 5.554, 6.721], [8.895, 7.682, 8.758], [6.881, 1.919, 9.816], [10.416, 1.789, 13.063], [6.505, 9.886, 9.619], [9.174, 7.667, 13.766], [3.232, 0.762, 14.599], [8.03, 8.326, 7.553], [3.341, 5.201, 10.711], [1.516, 6.285, 6.136], [6.481, 9.4, 14.582], [10.107, 10.058, 10.336], [4.183, 9.732, 8.052], [8.829, 0.554, 10.519], [0.881, 2.665, 5.92], [4.234, 6.1, 5.997], [9.435, 8.674, 9.872], [2.71, 8.938, 12.844], [4.292, 9.471, 10.759], [2.329, 6.137, 9.857], [3.01, 3.944, 6.527], [10.464, 6.344, 6.676], [6.355, 4.455, 5.312], [4.367, 0.51, 7.09], [10.229, 4.315, 12.246], [0.482, 0.284, 9.158], [6.326, 6.323, 9.164], [2.219, 2.569, 6.839], [7.271, 3.165, 5.727], [0.45, 1.901, 9.031], [5.36, 7.629, 9.157], [9.401, 7.14, 5.67], [5.075, 1.674, 7.993], [7.019, 4.985, 18.298], [9.151, 10.03, 22.489], [7.009, 10.21, 18.774], [1.898, 7.063, 17.088], [5.65, 8.567, 21.096], [8.997, 6.036, 18.773], [2.15, 0.79, 20.909], [2.151, 3.315, 21.098], [7.401, 0.824, 22.865], [6.811, 9.524, 16.895], [4.083, 1.621, 19.146], [2.971, 4.868, 15.109], [7.4, 7.448, 21.386], [3.899, 6.075, 22.857], [4.76, 10.228, 16.867], [2.224, 0.674, 18.715], [2.151, 10.032, 22.491], [3.902, 8.883, 22.917], [9.149, 0.784, 20.906], [9.236, 0.289, 18.704], [8.408, 0.888, 14.277], [7.73, 6.972, 14.229], [6.785, 1.022, 16.437], [9.232, 1.628, 17.228], [5.654, 7.446, 14.244], [3.901, 0.824, 22.861], [2.151, 8.565, 21.098], [8.829, 9.453, 17.036], [5.651, 6.041, 20.904], [2.167, 6.022, 18.761], [3.9, 2.2, 21.39], [9.15, 3.31, 21.101], [5.651, 4.784, 22.486], [7.398, 3.634, 22.916], [3.899, 7.451, 21.388], [0.403, 3.023, 17.5], [7.4, 8.882, 22.913], [4.87, 1.371, 15.633], [3.099, 9.484, 18.705], [0.402, 3.631, 22.916], [7.158, 2.238, 19.144], [5.652, 10.033, 22.489], [9.152, 8.562, 21.098], [0.398, 6.072, 22.866], [1.424, 1.798, 14.72], [5.719, 7.808, 17.192], [9.154, 6.034, 20.905], [3.603, 8.451, 17.129], [2.145, 6.039, 20.907], [3.901, 3.634, 22.915], [1.86, 1.599, 16.896], [0.165, 8.346, 16.822], [0.4, 7.445, 21.391], [7.449, 7.311, 19.3], [5.711, 6.396, 18.694], [0.417, 9.796, 18.441], [0.401, 8.881, 22.917], [7.4, 6.075, 22.857], [4.176, 5.472, 17.49], [2.15, 4.783, 22.489], [7.399, 2.197, 21.391], [9.366, 4.087, 18.38], [3.87, 7.143, 19.264], [0.401, 2.196, 21.39], [5.65, 3.317, 21.095], [0.386, 1.765, 19.242], [5.51, 5.735, 15.259], [9.412, 6.793, 17.074], [5.653, 0.791, 20.909], [9.151, 4.782, 22.489], [0.398, 0.822, 22.861], [2.007, 9.263, 16.155], [0.373, 6.917, 19.277], [1.717, 4.232, 18.286], [8.203, 1.864, 15.759], [4.01, 8.243, 14.997], [9.776, 6.845, 12.474], [0.261, 3.175, 15.529], [1.975, 3.074, 12.958], [1.533, 6.34, 15.027], [2.862, 4.582, 13.372], [7.754, 3.43, 17.919], [5.911, 1.415, 13.995], [7.533, 5.227, 15.374], [10.017, 0.002, 13.189], [2.529, 9.566, 14.476], [0.358, 9.998, 11.713], [5.795, 1.014, 19.123], [4.712, 3.25, 16.138], [7.751, 3.489, 16.141]]}, "structure_after_r2SCAN": {"cell_angstrom": [10.5, 10.5, 28.0], "elements": "O Si O O O O O O O O O O O Si Si Si O O Si Si O O O O Si Si O Si Si O Si O Si O O O O Si O Si Si O O O Si O O O O O Si O O O O O O O Si O Si O Si O O Si Si Si Si O O O O Hf O O O Hf O O O Hf O O Hf O O Hf Hf O O Hf O O O O Hf O O O O Hf Hf O Hf O Hf Hf O Hf O O O Hf O O Hf O O Hf O O O Hf Hf O Hf O O O O Hf Hf O O Hf O O O O O Hf O O O O Al O O O O Li Al Al O Li Al Al O Al O O", "tags": "100110001110111100110010000011100110110001111101011010011110000111001100121121222111221122211111122121222221211212221121221121112212211221112221111111111111111111", "positions_angstrom": [[8.723, 9.081, 13.155], [8.002, 7.991, 5.969], [7.133, 3.147, 7.34], [7.886, 6.601, 9.422], [0.756, 5.731, 10.345], [8.863, 3.274, 5.432], [6.727, 7.056, 5.582], [1.797, 2.548, 8.419], [10.245, 7.598, 14.719], [4.552, 7.113, 12.133], [2.542, 7.588, 10.361], [3.029, 1.208, 6.505], [0.643, 10.349, 14.379], [6.878, 0.097, 13.601], [0.396, 2.85, 12.055], [4.204, 4.676, 15.868], [7.755, 9.486, 5.307], [6.931, 1.698, 5.083], [4.615, 5.502, 11.464], [3.376, 8.313, 11.544], [6.109, 5.636, 7.715], [7.339, 0.576, 7.443], [0.402, 2.489, 10.497], [2.779, 5.827, 8.32], [5.842, 5.8, 6.128], [6.678, 1.872, 8.21], [9.803, 2.257, 7.887], [6.895, 0.259, 5.884], [5.03, 9.184, 9.342], [1.586, 5.792, 12.883], [0.267, 5.701, 11.924], [10.271, 7.116, 8.1], [10.006, 3.238, 6.569], [6.766, 0.045, 11.992], [4.466, 4.592, 12.756], [5.298, 10.439, 5.887], [5.86, 5.416, 10.451], [7.204, 0.459, 10.512], [10.113, 4.796, 7.015], [2.876, 5.554, 6.721], [8.895, 7.682, 8.758], [6.871, 1.909, 9.813], [10.295, 1.72, 13.002], [6.47, 9.873, 9.561], [9.033, 7.568, 13.606], [3.104, 0.642, 14.507], [8.03, 8.326, 7.553], [3.259, 5.144, 10.677], [1.516, 6.285, 6.136], [6.367, 9.263, 14.484], [10.091, 10.051, 10.313], [4.183, 9.732, 8.052], [8.798, 0.528, 10.487], [0.881, 2.665, 5.92], [4.234, 6.1, 5.997], [9.426, 8.662, 9.871], [2.585, 8.852, 12.773], [4.235, 9.417, 10.74], [2.252, 6.087, 9.826], [3.01, 3.944, 6.527], [10.464, 6.344, 6.676], [6.355, 4.455, 5.312], [4.367, 0.51, 7.09], [10.101, 4.241, 12.178], [0.475, 0.258, 9.13], [6.315, 6.318, 9.162], [2.219, 2.569, 6.839], [7.271, 3.165, 5.727], [0.449, 1.875, 9.006], [5.335, 7.607, 9.156], [9.401, 7.14, 5.67], [5.075, 1.674, 7.993], [6.856, 4.819, 18.18], [8.985, 9.836, 22.325], [6.885, 10.061, 18.644], [1.736, 6.911, 16.93], [5.485, 8.372, 20.932], [8.843, 5.889, 18.61], [1.985, 0.595, 20.745], [1.986, 3.12, 20.934], [7.236, 0.629, 22.701], [6.683, 9.366, 16.781], [3.92, 1.46, 19.0], [2.844, 4.787, 14.977], [7.234, 7.254, 21.222], [3.734, 5.88, 22.693], [4.641, 10.1, 16.809], [2.059, 0.51, 18.573], [1.986, 9.837, 22.327], [3.736, 8.688, 22.753], [8.983, 0.59, 20.742], [9.084, 0.15, 18.552], [8.297, 0.762, 14.162], [7.596, 6.854, 14.053], [6.665, 0.863, 16.302], [9.103, 1.492, 17.075], [5.524, 7.31, 14.176], [3.736, 0.63, 22.697], [1.986, 8.37, 20.934], [8.692, 9.326, 16.878], [5.486, 5.846, 20.74], [2.01, 5.873, 18.599], [3.735, 2.005, 21.226], [8.985, 3.115, 20.937], [5.485, 4.589, 22.322], [7.232, 3.44, 22.752], [3.734, 7.256, 21.224], [0.259, 2.9, 17.374], [7.234, 8.688, 22.749], [4.749, 1.224, 15.531], [2.928, 9.32, 18.581], [0.236, 3.437, 22.752], [6.989, 2.075, 18.981], [5.486, 9.838, 22.325], [8.987, 8.367, 20.934], [0.232, 5.878, 22.702], [1.312, 1.704, 14.639], [5.583, 7.645, 17.013], [8.989, 5.839, 20.741], [3.464, 8.297, 17.024], [1.98, 5.844, 20.743], [3.736, 3.439, 22.752], [1.702, 1.466, 16.771], [0.014, 8.224, 16.67], [0.235, 7.25, 21.227], [7.292, 7.162, 19.129], [5.562, 6.235, 18.54], [0.262, 9.646, 18.3], [0.236, 8.686, 22.753], [7.235, 5.881, 22.693], [4.028, 5.334, 17.346], [1.985, 4.588, 22.325], [7.234, 2.002, 21.227], [9.206, 3.94, 18.232], [3.718, 6.994, 19.095], [0.236, 2.002, 21.226], [5.485, 3.122, 20.931], [0.22, 1.612, 19.093], [5.405, 5.57, 15.147], [9.286, 6.655, 16.926], [5.488, 0.596, 20.745], [8.985, 4.587, 22.326], [0.233, 0.627, 22.697], [1.884, 9.131, 16.058], [0.214, 6.75, 19.126], [1.597, 4.073, 18.16], [8.068, 1.732, 15.633], [3.887, 8.13, 14.888], [9.646, 6.77, 12.309], [0.148, 3.099, 15.413], [1.871, 3.008, 12.871], [1.357, 6.204, 14.909], [2.756, 4.517, 13.245], [7.594, 3.282, 17.78], [5.778, 1.256, 13.894], [7.365, 5.018, 15.134], [9.881, -0.067, 13.138], [2.385, 9.468, 14.391], [0.317, 9.98, 11.699], [5.627, 0.84, 18.954], [4.533, 3.105, 15.993], [7.587, 3.345, 16.005]]}, "run_times": ["melt and quench of 2 cells with the learned potential PET-MAD, 64 runs (162 atoms): 2,732 to 5,122 s each on 4 vCPUs (AMD EPYC, Intel Xeon).", "r²SCAN relaxation, 128 runs (162 atoms): 128 to 1,038 s each on 16 vCPUs (AMD EPYC, Intel Xeon).", "HSE06 single point, 4 runs (162 atoms): 562 to 957 s each on 16 vCPUs (AMD EPYC, Intel Xeon)."]}